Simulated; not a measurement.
{"formula": "Y4NiPt3", "space_group": "Pm", "property": "electric field gradients and quadrupole couplings", "method": {"name": "r²SCAN", "program": "our DFT code", "known_error": "These runs use's own PAW data, which differ from the ground state's."}, "notes": ["The gradients are for atoms at rest. Vzz is the tensor's principal value of largest size. A coupling is the size of eQVzz/h, for the isotope's tabulated quadrupole moment Q (Stone, IAEA, INDC(NDS)-0833, 2021). A site's number counts its element's sites in the structure's order.", "Spin–orbit coupling is left out, which can move the gradients at and beside Pt. In our tests it moved some heavy elements' by next to nothing, and Bi's in Bi₂Se₃ by over half."], "caution": "Some of these results are doubtful; see the notes after them.", "structure": {"cell": {"a": 5.537, "b": 4.401, "c": 7.11, "beta": 90.64}, "sites": [["Y", "1a", 0, 0, 0], ["Y", "1a", 0.2256, 0, 0.5028], ["Y", "1b", 0.4981, 0.5, 0.8632], ["Y", "1b", 0.7221, 0.5, 0.3658], ["Ni", "1a", 0.7264, 0, 0.6456], ["Pt", "1a", 0.5169, 0, 0.1369], ["Pt", "1b", 0.2079, 0.5, 0.2284], ["Pt", "1b", 0.9933, 0.5, 0.7197]], "relaxed_in": "r²SCAN", "starting_structure": "a calculated one from the Open Quantum Materials Database"}, "values": {"sites": {"Y1": {"Vzz_1e21_V_per_m2": -3.24, "asymmetry": 0.84}, "Y2": {"Vzz_1e21_V_per_m2": 5.23, "asymmetry": 0.6}, "Y3": {"Vzz_1e21_V_per_m2": -3.78, "asymmetry": 0.58}, "Y4": {"Vzz_1e21_V_per_m2": -5.15, "asymmetry": 0.37}, "Ni": {"Vzz_1e21_V_per_m2": -3.17, "asymmetry": 0.58, "isotope": "61Ni", "quadrupole_coupling_size_MHz": 12.4, "highest_NQR_line_MHz": 6.55}, "Pt1": {"Vzz_1e21_V_per_m2": 15.1, "asymmetry": 0.86, "Vzz_axis": "at 78° to its shortest bond (to Y)"}, "Pt2": {"Vzz_1e21_V_per_m2": 16.8, "asymmetry": 0.8, "Vzz_axis": "at 87° to its shortest bond (to Pt)"}, "Pt3": {"Vzz_1e21_V_per_m2": -20.9, "asymmetry": 0.8, "Vzz_axis": "along b"}}}, "ground_state": {"method": "r²SCAN", "program": "our DFT code", "energy_above_hull_meV_per_atom": 1, "magnetic_order": "none"}, "notes_on_the_results": {"notes": ["By Löwdin's projections in our DFT code, Pt1's d orbitals hold 9.07 electrons, and dxy + dx²−y² − (dxz + dyz)/2 − dz² is −0.03, with z along the axis of Vzz; Pt2's d orbitals hold 9.08 electrons, and dxy + dx²−y² − (dxz + dyz)/2 − dz² is −0.03, with z along the axis of Vzz; Pt3's d orbitals hold 9.06 electrons, and dxy + dx²−y² − (dxz + dyz)/2 − dz² is +0.02, with z along the axis of Vzz. These counts move charge from anions to cations, so they compare only between sites with like neighbours, and to about 0.03 electron. A positive imbalance makes Vzz more positive, but uneven p orbitals, which aren't counted, often outweigh it.", "The gradient at Pt1, Pt2 and Pt3 is what is left of large parts that cancel.", "The gradient at Ni is less sure than the known error says. In our repeats of gradients over 0.3 × 10²¹ V/m² that passed our other checks, our DFT code's and VASP's sizes differed by over a quarter at 17 of 48 sites of Ni, against 4% of the sites of most other elements.", "At Y1, Y2, Y3, Y4 and Ni, a coarser mesh of k-points may change the gradient by up to a quarter, or by 0.04 × 10²¹ V/m² where it is small.", "We haven't compared a gradient at Pt1, Pt2 and Pt3 with measurement, so the known error doesn't cover it.", "Where the asymmetry is near 1, Vzz's sign and axis say little."]}, "run_times": {"this_property": ["Our DFT code, r²SCAN single point with electric field gradients (8 atoms, 2,288 k-points): 3.1 min on 16 vCPUs (Intel Xeon).", "Our DFT code, r²SCAN single point with electric field gradients on a coarser k-mesh as a check (8 atoms, 1,078 k-points): 1.7 min on 4 vCPUs (Intel Xeon).", "Our DFT code, r²SCAN single point (8 atoms, 480 k-points): 27 s on 16 vCPUs (AMD EPYC).", "Together these used 63 vCPU-minutes."]}}